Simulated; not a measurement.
{"film": "amorphous In–Ga–Zn oxide (In:Ga:Zn = 1:2:1)", "defect": "an oxygen vacancy", "method": "Plane-wave PAW DFT in VASP 6.6.1, with the potentials In_d, Ga_d_GW, Zn, O and H, at 450 eV, in a periodic amorphous cell of about 72 metal atoms, made self-consistent at the one k-point (¼, ¼, ¼). Each run begins with a rough one in PBEsol, which in a charged cell gives a BRMIX warning, as it starts from neutral atoms. Every run is a single point at a structure that r²SCAN relaxed in our DFT code, in a cell that a learned potential had quenched. A defect's structure is a minimum from a search about one site. It needn't be the lowest there, nor its charge the stable one. The cell has one defect for about 100 O, and a uniform background cancels any charge. Its O are matched to the perfect film's by the least movement, which also names any vacant site, and a distance from the defect is from the nearest of that site and its H. r²SCAN and LAK are meta-GGAs, and HSE06 is a screened hybrid. A quadrupole coupling, as NMR sees it, is C_Q = eQV_zz/h, where V_zz is the largest principal value in size of the electric field gradient at the nucleus, with the atoms at rest and no spin. η is that tensor's asymmetry, from 0 to 1, and near 1 the sign of C_Q means little. Q is 2.85783 for ²H, −25.58 for ¹⁷O, 772 for ¹¹⁵In, 107 for ⁷¹Ga and 122 for ⁶⁷Zn, in mb (Pyykkö, Mol. Phys. 116, 1328, 2018), the last good to 8%. The cores are frozen, so their polarisation is left out. The atoms described are any H, any hydroxyl's O, the nearest metal to any H on metal and, where electrons are trapped, the nearby metal or pair of metals whose spheres gain most s electrons in r²SCAN. Beside an H, those must also match the metals that hold the electrons in our DFT code. If that leaves no O or no metal, the most changed one is added, which is that within 4 Å whose 1s level the defect moves most, up or down. In, Ga and Zn count as bonded to O within 2.65, 2.35 and 2.5 Å, and to H within 2.45, 2.2 and 2.25, and H to O within 1.3.", "film's_making": "The film is modelled by 8 cubic, periodic and stoichiometric cells of 171 atoms, with no surface and no hydrogen of their own. A learned potential cooled each from a melt, at 10 K/ps from 1,900 to 700 K, at no pressure. r²SCAN relaxed the cells to zero pressure, though a cube keeps a shear stress of about 1 GPa, and aged them: it put a vacancy (neutral, and +2) or a proton at each O, or a hydride beside each metal atom, relaxed, undid that and relaxed again, and kept any form that was over 0.04 eV lower with no O–O or metal–metal bond. A wider search can still find lower ones. A sputtered or ALD film isn't made so, and its structure may differ.", "known_errors": "Against PySCF's r²SCAN with all electrons in 11 small molecules, the gradients at In, Ga and Zn were on average 10 to 12% too small with the usual potentials, and 2 to 4% with semicore ones, which free the next s and p shells. With either they were about 4% too small at O, and 3% too large at H. In four cells of amorphous InGaZnO₄, semicore potentials raised In's by 10%, Ga's by 9% and Zn's by 4%. No value here is corrected for that. In five defects' cells with the usual potentials, a cutoff of 600 eV or four k-points moved an element's in r²SCAN by under 1% on average. No larger cell was tried, and no second code has repeated a film.", "lab_check": "Against seven measured couplings of Zn, Ga and O in crystalline oxides and hydroxides, r²SCAN's median miss was 20%, which misses our bar of 15%, LAK's 20% and HSE06's 18%. r²SCAN's were 20 to 26% too small at three Ga, 43% at the one Zn, and up to 17% too large at three O. With semicore potentials, which we tried afterwards, its median miss was 18%. We found none at In or H, or in a film.", "series": "Quadrupole couplings: oxygen vacancies in amorphous In–Ga–Zn oxide (In:Ga:Zn = 1:2:1)", "cell": {"name": "cell 7, site 73", "atoms_with_no_defect": "In18 Ga36 Zn18 O99", "side_Å": 12.81, "film's_density_g/cm³": 5.66}, "charge": "0", "metals_about_the_vacant_site_in_the_perfect_film": "InGa3", "atoms_within_4_Å_of_the_defect_or_described_below,_by_their_numbers_in_this_cell,_xyz_in_Å": "the vacant site: 0.00 0.00 0.00; Ga 52: -1.08 -0.65 0.65; In 8: 1.41 -1.39 -0.07; O 154: -1.88 0.73 -0.38; Ga 23: 1.48 1.76 0.38; Ga 32: -0.92 1.52 -1.85; O 153: 2.56 0.44 -0.40; O 106: 0.17 2.57 -0.70; O 141: 1.20 1.27 2.21; O 81: -1.32 -0.27 2.47; O 113: 0.06 0.38 -2.89; O 122: -1.99 -2.13 -0.20; O 137: -0.10 -2.50 -2.35; Ga 22: -0.75 -3.34 -0.82; O 127: 2.83 -1.35 1.62; Ga 34: -0.17 0.90 3.50; O 136: 0.68 -3.54 0.28; Ga 50: -0.75 -1.16 -3.43; Ga 51: -3.59 1.19 -0.94; O 152: 2.72 -2.14 -1.91", "nuclei": [{"nucleus": "¹⁷O of atom 136", "is": "the most changed O within 4 Å", "neighbours_(and_how_many_O_each_metal_has)": "Ga at 1.82 Å (4 O), Ga at 1.85 Å (4 O), In at 2.30 Å (4 O)", "from_the_defect_Å": 3.62, "in_the_perfect_film": "Ga at 1.82 Å (4 O), Ga at 1.88 Å (4 O), In at 2.15 Å (5 O)", "moved_from_there_Å": 0.29, "in_the_perfect_film_in_r²SCAN": {"C_Q_MHz": 6.37, "η": 0.41}, "C_Q_MHz": {"r²SCAN": 5.78, "LAK": 5.44, "HSE06": 5.92}, "η": {"r²SCAN": 0.72, "LAK": 0.7, "HSE06": 0.74}}, {"nucleus": "¹¹⁵In of atom 8", "is": "a metal with a share of the trapped electrons", "neighbours": "O at 2.18, 2.20, 2.30 and 2.38 Å; nearest metal Ga at 2.70 Å", "from_the_defect_Å": 1.98, "in_the_perfect_film": "O at 2.15, 2.15, 2.15, 2.20 and 2.22 Å; nearest metal Ga at 2.97 Å", "moved_from_there_Å": 0.3, "s_electrons_gained_in_r²SCAN": 0.14, "in_the_perfect_film_in_r²SCAN": {"C_Q_MHz": -161, "η": 0.83}, "C_Q_MHz": {"r²SCAN": -264, "LAK": -273, "HSE06": -281}, "η": {"r²SCAN": 0.88, "LAK": 0.84, "HSE06": 0.86}}, {"nucleus": "⁷¹Ga of atom 52", "is": "a metal with a share of the trapped electrons", "neighbours": "O at 1.88, 1.90 and 1.93 Å; nearest metal In at 2.70 Å", "from_the_defect_Å": 1.42, "in_the_perfect_film": "O at 1.83, 1.85, 1.90, 2.08 and 2.15 Å; nearest metal Ga at 2.92 Å", "moved_from_there_Å": 0.77, "s_electrons_gained_in_r²SCAN": 0.11, "in_the_perfect_film_in_r²SCAN": {"C_Q_MHz": -22.1, "η": 0.68}, "C_Q_MHz": {"r²SCAN": 15.2, "LAK": 15.9, "HSE06": 15.6}, "η": {"r²SCAN": 0.46, "LAK": 0.41, "HSE06": 0.48}}], "other_atoms_within_4_Å": {"columns": "the atom (and its neighbours), its distance from the defect in Å, C_Q in MHz in the perfect film in r²SCAN, the same here in r²SCAN, LAK and HSE06, and η here in r²SCAN", "rows": ["O 154 (Ga3) 2.05 4.76 5.77 5.43 5.95 0.29", "Ga 23 (4 O, was 5 O) 2.33 -15.0 -7.8 -7.6 -8.0 0.65", "Ga 32 (5 O) 2.56 -22.9 14.4 14.5 14.8 0.73", "O 153 (InGa2) 2.63 3.69 -4.55 -4.42 -4.65 0.78", "O 106 (InGa3) 2.67 2.20 -3.18 -3.04 -3.26 0.97", "O 141 (Ga3) 2.82 6.38 6.60 6.22 6.80 0.24", "O 81 (In2Ga2) 2.82 -3.33 -3.31 -3.13 -3.45 0.88", "O 113 (InGa2) 2.91 5.64 4.37 4.09 4.56 0.52", "O 122 (Ga2Zn) 2.92 5.83 5.69 5.39 5.85 0.22", "O 137 (Ga2Zn) 3.43 3.58 4.69 4.41 4.87 0.84", "Ga 22 (4 O) 3.52 10.6 10.3 10.3 10.7 0.19", "O 127 (In2Ga2) 3.53 -2.00 -1.81 -1.70 -1.95 0.97", "Ga 34 (5 O) 3.61 8.4 6.9 6.9 7.2 0.69", "Ga 50 (4 O) 3.70 11.9 9.6 9.5 9.9 0.61", "Ga 51 (4 O, was 5 O) 3.90 -13.9 16.3 16.3 16.8 0.68", "O 152 (In2Zn2) 3.95 -1.88 -2.00 -1.94 -2.11 0.68"]}, "run_times": ["r²SCAN ground state, with core levels and field gradients, in VASP, 2 runs (170 to 171 atoms): 662 to 1,045 s each on 16 vCPUs (AMD EPYC).", "LAK ground state, with core levels and field gradients, in VASP (170 atoms): 731 s on 16 vCPUs (Intel Xeon).", "HSE06 ground state, with core levels and field gradients, in VASP (170 atoms): 2,745 s on 16 vCPUs (Intel Xeon)."]}